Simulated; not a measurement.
{"formula": "SrPd4Si", "space_group": "Pmma", "property": "electric field gradients and quadrupole couplings", "method": {"name": "r²SCAN", "program": "our DFT code", "known_error": "In our tests on 74 crystals, 83 quadrupole couplings of various elements lay typically 10% from the measured ones, and within 25% four times in five, though small ones can be far off."}, "notes": ["The gradients are for atoms at rest. Vzz is the tensor's principal value of largest size. A coupling is the size of eQVzz/h, for the isotope's tabulated quadrupole moment Q (Stone, IAEA, INDC(NDS)-0833, 2021). A site's number counts its element's sites in the structure's order."], "caution": "Some of these results are doubtful; see the notes after them.", "values": {"sites": {"Sr": {"Vzz_1e21_V_per_m2": -3.54, "asymmetry": 0.29, "isotope": "87Sr", "quadrupole_coupling_size_MHz": 26.1, "highest_NQR_line_MHz": 4.32}, "Pd1": {"Vzz_1e21_V_per_m2": -5.4, "asymmetry": 0.82, "Vzz_axis": "along b", "isotope": "105Pd", "quadrupole_coupling_size_MHz": 86.2, "highest_NQR_line_MHz": 23.5}, "Pd2": {"Vzz_1e21_V_per_m2": -7.81, "asymmetry": 0.76, "Vzz_axis": "along a", "isotope": "105Pd", "quadrupole_coupling_size_MHz": 125, "highest_NQR_line_MHz": 34.3}, "Pd3": {"Vzz_1e21_V_per_m2": -5.27, "asymmetry": 0.45, "Vzz_axis": "at 83° to its shortest bond (to Si)", "isotope": "105Pd", "quadrupole_coupling_size_MHz": 84.1, "highest_NQR_line_MHz": 24.3}, "Si": {"Vzz_1e21_V_per_m2": -1.68, "asymmetry": 0.15}}}, "structure": {"cell": {"a": 7.884, "b": 3.834, "c": 7.151}, "sites": [["Sr", "2e", 0.25, 0, 0.3755], ["Pd", "2a", 0, 0, 0], ["Pd", "2f", 0.25, 0.5, 0.0442], ["Pd", "4j", 0.0697, 0.5, 0.7096], ["Si", "2e", 0.25, 0, 0.8125]], "relaxed_in": "r²SCAN", "starting_structure": "a calculated one from the Alexandria database"}, "ground_state": {"method": "r²SCAN", "program": "our DFT code", "energy_above_hull_meV_per_atom": 112, "magnetic_order": "none"}, "notes_on_the_results": {"notes": ["By Löwdin's projections, Pd1's d orbitals hold 9.36 electrons, and dxy + dx²−y² − (dxz + dyz)/2 − dz² is −0.08, with z along the axis of Vzz; Pd2's d orbitals hold 9.36 electrons, and dxy + dx²−y² − (dxz + dyz)/2 − dz² is −0.06, with z along the axis of Vzz; Pd3's d orbitals hold 9.37 electrons, and dxy + dx²−y² − (dxz + dyz)/2 − dz² is −0.08, with z along the axis of Vzz. These counts move charge from anions to cations, so they compare only between sites with like neighbours, and to about 0.03 electron. A positive imbalance makes Vzz more positive, but uneven p orbitals, which aren't counted, often outweigh it.", "The gradient at Pd1, Pd2 and Pd3 is what is left of large parts that cancel. In our repeats of gradients over 0.3 × 10²¹ V/m² that passed our other checks, our DFT code's and VASP's sizes differed by over a quarter at 3 of 36 sites of Pd and 12 of 55 of Pt.", "At Sr and Si, a coarser mesh of k-points may change the gradient by up to a quarter, or by 0.04 × 10²¹ V/m² where it is small.", "Where the asymmetry is near 1, Vzz's sign and axis say little.", "The remaining notes are on the crystal's structure and ground state.", "Another structure of this formula, one from OQMD in space group Pnma, lies 84 meV per atom below the crystal."]}, "run_times": {"this_property": ["Our DFT code, r²SCAN single point with electric field gradients, 2 runs (12 atoms): 9 s (440 k-points) and 27 s (864 k-points) on 16 vCPUs.", "Our DFT code, r²SCAN single point (12 atoms, 440 k-points): 28 s on 16 vCPUs (Intel Xeon).", "Together these used 17 vCPU-minutes."]}}